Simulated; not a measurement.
{"material": "perovskite SrHfO₃ with 1 Al for Hf and 1 interstitial H in 8 formula units, in the lowest arrangement found, stress-free", "wanted": "its permittivity, soft modes and gap, as a capacitor's dielectric", "series": ["perovskite SrMO₃ with 1 Al for M and 1 interstitial H in 8 formula units, in the lowest arrangement found, stress-free: M changes", "perovskite SrHfO₃ with 1 Al for Hf in 8 formula units, made neutral, in the lowest arrangement found, stress-free: what makes it neutral changes", "perovskite SrHfO₃ with 1 M for Hf and 1 interstitial H in 8 formula units, in the lowest arrangement found, stress-free: M changes", "perovskite AHfO₃ with 1 Al for Hf and 1 interstitial H in 8 formula units, in the lowest arrangement found, stress-free: A changes"], "method": "Plane-wave PAW DFT in VASP 6.6.1 (a patched build, r10), at 0 K and without spin, in a neutral periodic cell, Sr₈Hf₇AlHO₂₄. It has a cutoff of 600 eV, mostly the GW potentials, a correction for Pulay stress, and 8 k-points, moved a quarter of a step off Γ. The learned potential PET-MAD relaxed all 4 distinct arrangements of the added and missing atoms. It then searched for distortions from 37 shaken starts, and PBEsol relaxed its lowest 3 minima and went on from the lowest. Each functional relaxed the atoms and the lattice itself, and went on downhill wherever a vibration at Γ was unstable, alone or with a strain, whose stiffness was taken from the learned potential. So only distortions with this cell's period were tried. Force constants are by central differences: along all 120 directions in PBEsol, and along the soft and polar ones (24 in r²SCAN+rVV10 and 19 in the LDA) in the others, with PBEsol's between the rest. Optical permittivities and Born charges are by perturbation theory, which VASP doesn't have for meta-GGAs. So each permittivity that is labelled r²SCAN+rVV10 has that functional's structure and forces, but PBEsol's optical part and Born charges on that structure. For fields of 1 MV/cm, the atoms are relaxed at fixed strain under the field's forces on their zero-field Born charges, with the symmetry that the field leaves. Gaps are on a finer mesh through Γ. A hybrid's is for the r²SCAN+rVV10 structure, as PBEsol's gap there plus the hybrid's change from it on a coarse mesh. The dielectric-dependent hybrid is PBE0 with its share of exact exchange set to 1 over PBEsol's mean optical permittivity there.", "definitions": "Permittivities are relative and at fixed strain, for one domain with classical ions at 0 K, and have no part from moving walls, hopping defects or carriers. a, b and c are the conventional axes of the ideal perovskite structure, as this cell deforms them. Where it shears them, values along a, b and c are along the three perpendicular directions that lie nearest to them. A mean is a third of the trace. A numerical range is for every force constant being 0.1 eV/Å² stiffer or softer, and a permittivity is given as over a value where a direction that carries a dipole is too flat to resolve. The permittivity between two fields is the change in electric displacement over the change in field, each applied to the relaxed cell. An axis's soft mode is the lowest transverse vibration that gives at least a tenth of the ions' permittivity along it, or else the one that gives most. Where several give about a tenth, a slight change in the forces can change which that is. A negative frequency is an imaginary one. A polar distortion is one that allows a polarisation which the ions on their ideal sites wouldn't, and may be only a dopant's off-centring. Shifts are from the nearest ideal sites, less the anions' mean shift. Their polarisation has no part from the electrons, and includes that of the atoms that move around a dopant or vacancy, which isn't ferroelectricity. Space groups hold within 0.012 Å, and coordinations are Hoppe's effective ones. A cell's framework is the bonds of the cations on Hf's sites, up to 1.3 times each one's mean length. The cell counts as its phase while it keeps most of the ideal framework's bonds, gains few others, and keeps roughly its shape, so it may be tilted, distorted, or rebuilt around a dopant.", "known_errors": ["Against measurements, where the first method is judged by marks that were set beforehand. In these checks alone, a cell with any polar distortion counts as having a 1/ε of 0, since none of the measured crystals is ferroelectric.", "1/ε of zirconates, hafnates, scandates and like perovskites at room temperature, in r²SCAN+rVV10, PBEsol and the LDA: 22 values are off by a mean 10%, 13% and 11%, or with signs −2.5%, −8% and −2.3% (mark 20%). That passes.", "1/ε between undoped oxides or their axes, in r²SCAN+rVV10, PBEsol and the LDA: 20 changes are off by 23%, 24% and 26% of their mean size (mark 50%); the sign is right in 20, 20 and 20 of 20 (mark 80%). That passes. Scored again afterwards, with each polar cell's own permittivity: 20 changes are off by 24%, 26% and 26% of their mean size; the sign is right in 20, 19 and 20 of 20.", "1/ε with doping or alloying, in rutile, perovskites and MgO, where Al in rutile has only a sign, in r²SCAN+rVV10, PBEsol and the LDA: 7 changes are off by 132%, 122% and 136% of their mean size (mark 50%); the sign is right in 8, 5 and 7 of 10 (mark 80%). That misses. Scored again afterwards, with each polar cell's own permittivity: 7 changes are off by 62%, 72% and 63% of their mean size; the sign is right in 8, 6 and 7 of 10.", "The permittivity in a field has no check against measurements for such oxides.", "Undoped oxides' soft modes at room temperature, in r²SCAN+rVV10, PBEsol and the LDA: 11 values are off by a mean 17%, 27% and 15%, or with signs −14%, −27% and −9% (mark 15%). That misses.", "Undoped oxides' lattice constants at room temperature, in r²SCAN+rVV10, PBEsol and the LDA: 12 values are off by a mean 0.2%, 0.3% and 1.2%, or with signs −0.2%, −0.3% and −1.2% (mark 0.5%). That passes.", "Undoped oxides' optical permittivity, which for the first method is PBEsol's on its structure, in r²SCAN+rVV10, PBEsol and the LDA: 7 values are off by a mean 15%, 16% and 15%, or with signs 15%, 16% and 15% (mark 10%). That misses.", "Undoped oxides' gaps, mostly optical ones, in HSE06, the dielectric-dependent hybrid, r²SCAN+rVV10, PBEsol and the LDA: 18 values are off by a mean 8%, 6%, 29%, 42% and 40%, or with signs −2.6%, 3.0%, −29%, −42% and −40% (mark 10%); 11 changes are off by 38%, 20%, 38%, 48% and 43% of their mean size (mark 50%); the sign is right in 10, 11, 10, 9 and 10 of 11 (mark 80%). That passes.", "A ferroelectric cell's permittivity is that of one frozen domain. So a dopant or strain that makes it more polar can lower it here, and yet raise it at room temperature, by bringing the Curie point nearer. No such permittivity has a check against measurements.", "A finer k-mesh moved a soft mode's force constant by up to 0.1 eV/Å² in rutile, anatase and SrTiO₃, which is about 3% of a permittivity of 100, and 30% of one of 1,000. Equivalent axes can differ by as much. Four cases were repeated whole on finer meshes, which moved their gaps by under 1%.", "In the first 63 repeats in Quantum ESPRESSO, with other potentials, PBEsol's 1/ε differed by a median 3%. Soft crystals differed more: KTaO₃'s permittivity was about 330 here and 2,500 there, and BaO's 109 and 75.", "A doped cell is one arrangement, and not an average over them. So the arrangement, and the cell's shape, can decide the sign of a change, and of a trend with the share.", "The learned potential slightly favours polar forms. Of the first 135 cells that were searched again from another seed, two ended lower, by 1 and 4 meV per formula unit. "], "doubts": ["Some of these results are doubtful; see the notes after them."], "static_permittivity_along_a_b_c": {"r²SCAN+rVV10": [27.0, 29.3, 27.6], "PBEsol": [30.7, 33.9, 32.3], "LDA": [29.5, 33.4, 31.6]}, "mean_static_permittivity": {"r²SCAN+rVV10": 27.9, "PBEsol": 32.3, "LDA": 31.5}, "principal_static_permittivities": {"r²SCAN+rVV10": [23.0, 24.4, 36.4], "PBEsol": [24.9, 26.9, 45.1], "LDA": [23.2, 25.7, 45.5]}, "optical_permittivity_along_a_b_c": {"PBEsol on the r²SCAN+rVV10 structure": [4.39, 4.39, 4.25], "PBEsol": [4.4, 4.39, 4.25], "LDA": [4.43, 4.41, 4.27]}, "along b (the most polarisable axis in PBEsol)": {"static_permittivity's_numerical_range": {"r²SCAN+rVV10": [28.3, 30.5], "PBEsol": [32.3, 35.9], "LDA": [31.6, 35.8]}, "permittivity_between_fields_of_±1_MV_per_cm": {"r²SCAN+rVV10": 29.2, "PBEsol": 33.9, "LDA": 33.2}, "polarisation_gained_in_each_field_uC_per_cm2": {"r²SCAN+rVV10": [2.5, 2.5], "PBEsol": [2.91, 2.91], "LDA": [2.85, 2.86]}, "energy_stored_in_each_field_J_per_cm3": {"r²SCAN+rVV10": [1.25, 1.25], "PBEsol": [1.45, 1.45], "LDA": [1.42, 1.43]}}, "soft_mode_along_a_b_c_per_cm": {"r²SCAN+rVV10": [267, 70, 70], "PBEsol": [61, 61, 61], "LDA": [59, 59, 59]}, "its_share_of_the_ions'_permittivity": {"r²SCAN+rVV10": [0.07, 0.08, 0.1], "PBEsol": [0.11, 0.16, 0.18], "LDA": [0.1, 0.19, 0.18]}, "the_cell's_lowest_and_highest_optical_vibration_per_cm": {"PBEsol": [51, 2746]}, "gap_eV": {"r²SCAN+rVV10": 4.65, "PBEsol": 4.11, "LDA": 4.11, "HSE06": 5.73, "dielectric-dependent hybrid": 6.3}, "dielectric-dependent_hybrid's_share_of_exact_exchange": 0.23, "space_group": {"r²SCAN+rVV10": "P1, with a polar distortion", "PBEsol": "P1, with a polar distortion", "LDA": "P1, with a polar distortion"}, "a_b_c_A": {"r²SCAN+rVV10": [4.017, 4.079, 4.043], "PBEsol": [4.013, 4.078, 4.039], "LDA": [3.979, 4.043, 4.0]}, "angles_deg": {"r²SCAN+rVV10": [89.9, 90.1, 89.9], "PBEsol": [90.0, 90.1, 90.0], "LDA": [89.9, 90.2, 89.9]}, "volume_per_formula_unit_A3": {"r²SCAN+rVV10": 66.25, "PBEsol": 66.09, "LDA": 64.34}, "mean_polar_shift_of_Hf_along_a_b_c_A": {"r²SCAN+rVV10": [0.008, 0.004, 0.002], "PBEsol": [0.006, 0.005, 0.002], "LDA": [0.005, 0.005, 0.002]}, "polarisation_of_the_ions'_shifts_by_formal_charges_uC_per_cm2": {"r²SCAN+rVV10": 2.2, "PBEsol": 2.6, "LDA": 2.8}, "mean_angle_at_the_anions_that_join_octahedra_deg": {"r²SCAN+rVV10": 160.8, "PBEsol": 159.8, "LDA": 159.1}, "what_explains_them_in_r²SCAN+rVV10": {"by_element": {"Sr": {"mean_bond_A": 2.699, "shortest_bond_A": 2.509, "coordination": 8.8, "largest_shift_A": 0.37, "mean_PBEsol_born_charge_along_a_b_c_e": [2.5, 2.56, 2.54]}, "Hf": {"mean_bond_A": 2.072, "shortest_bond_A": 2.014, "coordination": 5.9, "largest_shift_A": 0.09, "mean_PBEsol_born_charge_along_a_b_c_e": [5.69, 5.65, 5.3]}, "Al": {"mean_bond_A": 1.957, "shortest_bond_A": 1.921, "coordination": 6.0, "largest_shift_A": 0.03, "mean_PBEsol_born_charge_along_a_b_c_e": [3.53, 3.55, 3.53]}, "O": {"largest_shift_A": 0.7, "mean_PBEsol_born_charge_along_a_b_c_e": [-2.69, -2.66, -2.55]}, "H": {"mean_bond_A": 0.992, "shortest_bond_A": 0.992, "coordination": 1.0, "largest_shift_A": 0.62, "mean_PBEsol_born_charge_along_a_b_c_e": [1.27, 0.3, 0.33]}}, "framework's_bonds": {"ideal": 48, "lost": 0, "new": 0}, "valence_edge": {"over_the_mean_potential_at_the_oxygen_cores_eV": 121.83, "elements'_shares": {"O": 0.96}}, "conduction_edge": {"over_the_mean_potential_at_the_oxygen_cores_eV": 126.48, "elements'_shares": {"Hf": 0.79, "Sr": 0.13, "O": 0.08}}}, "changes": {"from": "perovskite SrHfO₃, stress-free", "1000 over the mean static permittivity": {"r²SCAN+rVV10": -0.6, "PBEsol": -2.3, "LDA": -4.2, "methods_agree_on_the_sign": "yes"}, "the permittivity between fields of ±1 MV/cm along the most polarisable axis": {"r²SCAN+rVV10": 1.1, "PBEsol": 2.5, "LDA": 4.0, "methods_agree_on_the_sign": "yes"}, "the gap, in eV": {"r²SCAN+rVV10": -0.13, "PBEsol": -0.07, "LDA": -0.03, "HSE06": -0.13, "dielectric-dependent hybrid": -0.09, "methods_agree_on_the_sign": "yes"}}, "r²SCAN+rVV10_structure": {"cell_A": [[8.034, 0.004, -0.01], [0.004, 8.158, 0.006], [-0.01, 0.006, 8.086]], "fractional_positions": {"Sr": "0.9878 0.0148 0.0127; 0.9926 0.0260 0.4888; 0.9879 0.4943 0.0089; 0.9812 0.4606 0.4907; 0.5177 0.0194 0.0073; 0.5118 0.0094 0.4906; 0.5079 0.4942 0.0047; 0.5146 0.4810 0.4867", "Hf": "0.2535 0.2501 0.2477; 0.2519 0.2511 0.7510; 0.2544 0.7524 0.2413; 0.2550 0.7533 0.7603; 0.7499 0.2496 0.7523; 0.7533 0.7494 0.2511; 0.7542 0.7499 0.7488", "Al": "0.7495 0.2494 0.2476", "O": "0.2417 0.2038 0.0000; 0.9923 0.2503 0.2579; 0.2490 0.9994 0.2929; 0.2583 0.2927 0.4991; 0.0008 0.2168 0.7335; 0.2856 0.0005 0.7078; 0.3139 0.7865 0.0019; 0.0040 0.7521 0.1930; 0.2571 0.5018 0.2115; 0.1702 0.7207 0.5011; 0.0039 0.7869 0.8039; 0.2224 0.5022 0.7954; 0.7612 0.2523 0.0082; 0.5105 0.2483 0.2391; 0.7509 0.0058 0.2464; 0.7415 0.2460 0.4913; 0.5015 0.2897 0.7637; 0.7131 0.9996 0.7515; 0.7022 0.7423 0.0001; 0.5013 0.7475 0.3142; 0.7509 0.4926 0.2554; 0.8286 0.7545 0.4996; 0.5015 0.7150 0.6914; 0.7888 0.4997 0.7453", "H": "0.0482 0.7382 0.5050"}}, "notes_on_the_results": {"doubts": ["In PBEsol and the LDA the cell is polar, so its permittivity may be a frozen ferroelectric's, and far from that at room temperature."]}, "run_times": ["a search with the learned potential PET-MAD (41 atoms): 208 s on 16 vCPUs (AMD EPYC).", "PBEsol relaxation in VASP, 4 runs (41 atoms): 505 to 939 s each on 32 vCPUs (AMD EPYC).", "PBEsol forces on displaced atoms in VASP, 15 runs (41 atoms): 941 to 2,579 s each on 32 vCPUs (AMD EPYC, Intel Xeon).", "r²SCAN+rVV10 relaxation in VASP, 2 runs (41 atoms): 940 to 1,562 s each on 32 vCPUs (AMD EPYC).", "PBEsol permittivity and Born charges by perturbation theory in VASP, 2 runs (41 atoms): 907 to 1,138 s each on 32 vCPUs (AMD EPYC).", "r²SCAN+rVV10 forces on displaced atoms in VASP, 11 runs (41 atoms): 611 to 1,382 s each on 32 vCPUs (AMD EPYC, Intel Xeon).", "r²SCAN+rVV10 relaxation under constant forces in VASP, 3 runs (41 atoms): 1,090 to 1,368 s each on 32 vCPUs (AMD EPYC, Intel Xeon).", "r²SCAN+rVV10 levels on a fine mesh in VASP (41 atoms): 681 s on 32 vCPUs (AMD EPYC).", "PBEsol relaxation under constant forces in VASP, 2 runs (41 atoms): 313 to 353 s each on 32 vCPUs (AMD EPYC, Intel Xeon).", "PBEsol levels on a fine mesh in VASP, 2 runs (41 atoms): 530 to 643 s each on 32 vCPUs (AMD EPYC).", "LDA relaxation in VASP (41 atoms): 616 s on 32 vCPUs (AMD EPYC).", "LDA forces on displaced atoms in VASP, 3 runs (41 atoms): 860 to 1,423 s each on 32 vCPUs (AMD EPYC).", "LDA permittivity and Born charges by perturbation theory in VASP (41 atoms): 1,794 s on 32 vCPUs (Intel Xeon).", "LDA relaxation under constant forces in VASP, 2 runs (41 atoms): 332 to 372 s each on 32 vCPUs (AMD EPYC).", "LDA levels on a fine mesh in VASP (41 atoms): 459 s on 32 vCPUs (AMD EPYC).", "HSE06 single point in VASP (41 atoms): 1,313 s on 32 vCPUs (AMD EPYC).", "dielectric-dependent hybrid single point in VASP (41 atoms): 1,106 s on 32 vCPUs (AMD EPYC)."]}